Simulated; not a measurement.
{"film": "amorphous In₂O₃", "defect": "one H in an oxygen vacancy", "method": "Plane-wave PAW DFT in VASP 6.6.1, with the potentials In_d, Ga_d_GW, Zn, O and H, at 450 eV, in a periodic amorphous cell of about 72 metal atoms, made self-consistent at the one k-point (¼, ¼, ¼). Each run begins with a rough one in PBEsol, which in a charged cell gives a BRMIX warning, as it starts from neutral atoms. Every run is a single point at a structure that r²SCAN relaxed in our DFT code, in a cell that a learned potential had quenched. A defect's structure is a minimum from a search about one site. It needn't be the lowest there, nor its charge the stable one. The cell has one defect for about 100 O, and a uniform background cancels any charge. Its O are matched to the perfect film's by the least movement, which also names any vacant site, and a distance from the defect is from the nearest of that site and its H. r²SCAN and LAK are meta-GGAs, and HSE06 is a screened hybrid. A quadrupole coupling, as NMR sees it, is C_Q = eQV_zz/h, where V_zz is the largest principal value in size of the electric field gradient at the nucleus, with the atoms at rest and no spin. η is that tensor's asymmetry, from 0 to 1, and near 1 the sign of C_Q means little. Q is 2.85783 for ²H, −25.58 for ¹⁷O, 772 for ¹¹⁵In, 107 for ⁷¹Ga and 122 for ⁶⁷Zn, in mb (Pyykkö, Mol. Phys. 116, 1328, 2018), the last good to 8%. The cores are frozen, so their polarisation is left out. The atoms described are any H, any hydroxyl's O, the nearest metal to any H on metal and, where electrons are trapped, the nearby metal or pair of metals whose spheres gain most s electrons in r²SCAN. Beside an H, those must also match the metals that hold the electrons in our DFT code. If that leaves no O or no metal, the most changed one is added, which is that within 4 Å whose 1s level the defect moves most, up or down. In, Ga and Zn count as bonded to O within 2.65, 2.35 and 2.5 Å, and to H within 2.45, 2.2 and 2.25, and H to O within 1.3.", "film's_making": "The film is modelled by 7 cubic, periodic and stoichiometric cells of 180 atoms, with no surface and no hydrogen of their own. A learned potential cooled each from a melt, at 30 K/ps from 1,900 to 700 K, at no pressure. Most compositions were cooled more slowly, but those like this one then tend to crystallise. 5 more of this film's cells were dropped for beginning to crystallise. r²SCAN relaxed the cells to zero pressure, though a cube keeps a shear stress of about 1 GPa, and aged them: it put a vacancy (neutral, and +2) or a proton at each O, or a hydride beside each metal atom, relaxed, undid that and relaxed again, and kept any form that was over 0.04 eV lower with no O–O or metal–metal bond. A wider search can still find lower ones. A sputtered or ALD film isn't made so, and its structure may differ.", "known_errors": "Against PySCF's r²SCAN with all electrons in 11 small molecules, the gradients at In, Ga and Zn were on average 10 to 12% too small with the usual potentials, and 2 to 4% with semicore ones, which free the next s and p shells. With either they were about 4% too small at O, and 3% too large at H. In four cells of amorphous InGaZnO₄, semicore potentials raised In's by 10%, Ga's by 9% and Zn's by 4%. No value here is corrected for that. In five defects' cells with the usual potentials, a cutoff of 600 eV or four k-points moved an element's in r²SCAN by under 1% on average. No larger cell was tried, and no second code has repeated a film.", "lab_check": "Against seven measured couplings of Zn, Ga and O in crystalline oxides and hydroxides, r²SCAN's median miss was 20%, which misses our bar of 15%, LAK's 20% and HSE06's 18%. r²SCAN's were 20 to 26% too small at three Ga, 43% at the one Zn, and up to 17% too large at three O. With semicore potentials, which we tried afterwards, its median miss was 18%. We found none at In or H, or in a film.", "series": "Quadrupole couplings: single H atoms in oxygen vacancies in amorphous In₂O₃", "cell": {"name": "cell 7, site 91", "atoms_with_no_defect": "In72 O108", "side_Å": 13.59, "film's_density_g/cm³": 6.77}, "charge": "+1", "hydrogen_is": "H on metal", "metals_about_the_vacant_site_in_the_perfect_film": "In4", "atoms_within_4_Å_of_the_defect_or_described_below,_by_their_numbers_in_this_cell,_xyz_in_Å": "the vacant site: -0.58 -0.10 0.02; H 179: 0.00 0.00 0.00; In 37: 0.31 -0.41 1.83; In 9: 0.15 1.21 -1.49; In 6: -0.64 -2.13 -0.82; O 103: -0.60 -0.73 -2.43; O 111: -1.63 0.53 2.27; O 162: -2.76 -1.31 -0.70; O 154: 0.03 -2.48 1.12; In 10: -3.31 -0.02 1.13; O 101: 0.24 2.98 -0.42; O 77: 2.27 0.83 -1.87; O 89: -1.96 1.72 -2.02; O 104: 0.79 1.63 2.51; O 177: 2.42 -1.03 1.81; O 107: 1.56 -2.51 -1.24; In 49: -2.68 -0.18 -2.74; O 109: 3.12 1.49 0.97; O 82: -2.93 -1.72 2.24; In 52: 1.59 3.08 1.12; In 4: 2.88 -1.14 -2.12; In 46: 2.21 -3.09 0.78; O 105: -4.36 1.15 -0.20", "nuclei": [{"nucleus": "²H of atom 179", "is": "an H on metal", "neighbours_(and_how_many_O_each_metal_has)": "In at 1.90 Å (5 O), In at 1.92 Å (5 O), In at 2.37 Å (5 O); nearest O at 2.60 and 2.72 Å", "C_Q_MHz": {"r²SCAN": 0.059, "LAK": 0.061, "HSE06": 0.061}, "η": {"r²SCAN": 0.37, "LAK": 0.37, "HSE06": 0.36}}, {"nucleus": "¹⁷O of atom 103", "is": "the most changed O within 4 Å", "neighbours_(and_how_many_O_each_metal_has)": "In at 2.13 Å (5 O), In at 2.16 Å (5 O), In at 2.18 Å (6 O), In at 2.28 Å (5 O)", "from_the_defect_Å": 2.53, "in_the_perfect_film": "In at 2.13 Å (6 O), In at 2.15 Å (6 O), In at 2.21 Å (6 O), In at 2.46 Å (6 O)", "moved_from_there_Å": 0.3, "in_the_perfect_film_in_r²SCAN": {"C_Q_MHz": -2.15, "η": 0.93}, "C_Q_MHz": {"r²SCAN": -2.17, "LAK": -2.02, "HSE06": -2.31}, "η": {"r²SCAN": 0.91, "LAK": 0.96, "HSE06": 0.87}}, {"nucleus": "¹¹⁵In of atom 37", "is": "the nearest metal to an H on metal", "neighbours": "O at 2.16, 2.20, 2.20, 2.20 and 2.21 Å; H at 1.90 Å; nearest metal In at 3.10 Å", "from_the_defect_Å": 1.9, "in_the_perfect_film": "O at 2.12, 2.14, 2.21, 2.23, 2.23 and 2.31 Å; nearest metal In at 3.09 Å", "moved_from_there_Å": 0.1, "in_the_perfect_film_in_r²SCAN": {"C_Q_MHz": 124, "η": 0.69}, "C_Q_MHz": {"r²SCAN": 88, "LAK": 87, "HSE06": 91}, "η": {"r²SCAN": 0.36, "LAK": 0.33, "HSE06": 0.47}}], "other_atoms_within_4_Å": {"columns": "the atom (and its neighbours), its distance from the defect in Å, C_Q in MHz in the perfect film in r²SCAN, the same here in r²SCAN, LAK and HSE06, and η here in r²SCAN", "rows": ["In 9 (5 O and 1 H, was 6 O) 1.92 -100 -93 -92 -99 0.40", "In 6 (5 O and 1 H, was 6 O) 2.20 192 -216 -214 -227 0.53", "O 111 (In3, was In4) 2.56 3.07 4.44 4.15 4.68 0.44", "O 162 (In4) 2.60 2.02 -2.22 -2.13 -2.33 0.96", "O 154 (In4) 2.69 1.69 3.06 2.89 3.19 0.47", "In 10 (5 O) 2.95 -206 -362 -358 -384 0.41", "O 101 (In3) 3.02 5.55 5.64 5.12 5.99 0.10", "O 77 (In3) 3.05 5.07 5.07 4.78 5.30 0.40", "O 89 (In4) 3.06 2.25 1.81 1.68 1.89 0.48", "O 104 (In4) 3.10 2.98 3.07 2.88 3.24 0.51", "O 177 (In4) 3.19 5.37 5.40 5.04 5.71 0.32", "O 107 (In4) 3.20 2.14 2.90 2.59 3.17 0.33", "In 49 (6 O) 3.47 260 316 313 330 0.12", "O 109 (In4) 3.59 4.50 4.61 4.31 4.85 0.24", "O 82 (In3) 3.61 5.24 5.46 5.02 5.73 0.34", "In 52 (5 O) 3.64 109 -103 -101 -108 0.87", "In 4 (5 O) 3.75 78 110 108 115 0.50", "In 46 (6 O) 3.88 -233 -187 -184 -198 0.66", "O 105 (In3) 3.99 5.45 4.76 4.24 5.14 0.78"]}, "run_times": ["r²SCAN ground state, with core levels and field gradients, in VASP, 2 runs (180 atoms): 506 to 526 s each on 16 vCPUs (Intel Xeon).", "LAK ground state, with core levels and field gradients, in VASP (180 atoms): 1,363 s on 16 vCPUs (AMD EPYC).", "HSE06 ground state, with core levels and field gradients, in VASP (180 atoms): 2,585 s on 16 vCPUs (Intel Xeon)."]}